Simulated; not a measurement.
{"formula": "La3AgAl3", "space_group": "C2/m", "property": "orbital make-up of the electronic states", "method": {"name": "r²SCAN, with Löwdin's projections of the states", "program": "our DFT code", "known_error": "In our tests on 61 crystals, our DFT code and VASP agreed within 0.05 eV on a centre and 1 point on a share nine times in ten, but another choice of orbitals often changes a share by 10 to 60% of itself, and typically moves a centre by 0.1 eV, or by 0.3 for an early metal's d and 0.7 for a metal's p."}, "notes": ["Our DFT code projects the states on free atoms' orbitals, made orthogonal by Löwdin's method, and our own script averages over energy, so counts and shares are approximate.", "A shell's centre is the mean energy of the middle 80% of its filled states, over all its element's atoms, and its marks are the means around their 10% and 90% points. Its count includes its share of the bonds, so a formally empty shell has one too.", "Energies are from the Fermi level, and states are counted down to −12 eV, or −17 for La 5d and Al 3p. A shell may have gaps between its marks, so its centre is a mean and needn't be a level. Weight in a distant band can pull a mark far out, and the centre too.", "Densities of states are of both spins, and are converged to about 5%, except beside narrow peaks and in dips. Those at the Fermi level are averaged over about 0.1 eV, so beside a steep edge they take in its tail.", "The rest of the states lies in shells that aren't named, such as most elements' outer s, or in no orbital, as between the atoms. Most metals' empty p shells aren't projected on, so their neighbours' counts and shares take in part of that weight.", "The d shell of La is wide enough to take in part of the neighbours' states, so its weight in the filled states and at the Fermi level can be too high.", "The f shell of La is empty in the free atom, so its count is mixed in from other states, and its weight in the filled states and at the Fermi level depends much on the projection."], "values": {"filled_shells": {"La 5d": {"electrons_per_atom": 2.3, "centre_eV": -1.56, "lower_mark_eV": -4.9, "upper_mark_eV": -0.3}, "La 4f": {"electrons_per_atom": 0.1, "centre_eV": -1.08, "lower_mark_eV": -3.9, "upper_mark_eV": -0.2}, "Ag 4d": {"electrons_per_atom": 9.7, "centre_eV": -5.27, "lower_mark_eV": -5.8, "upper_mark_eV": -4.6}, "Al 3p": {"electrons_per_atom": 2.2, "centre_eV": -1.82, "lower_mark_eV": -5.1, "upper_mark_eV": -0.4}}, "states_at_the_fermi_level_per_eV_per_atom": 0.63, "mean_states_per_eV_per_atom_in_ranges_from_the_fermi_level": {"−1.5 to 0 eV": 0.83, "−0.3 to 0 eV": 0.59, "0 to 0.3 eV": 0.64, "0 to 1.5 eV": 0.79}, "shares_at_the_fermi_level_percent": {"La 5d": 54, "Al 3p": 29, "La 4f": 7, "Ag 4d": 1, "the rest": 9}, "states_at_the_fermi_level_per_eV_per_atom_of_its_element": {"La 5d": 0.78, "La 4f": 0.095, "Ag 4d": 0.06, "Al 3p": 0.43}}, "structure": {"cell": {"a": 11.031, "b": 4.834, "c": 14, "beta": 102.37}, "sites": [["La", "4i", 0.0064, 0, 0.2602], ["La", "4i", 0.1757, 0, 0.5541], ["La", "4i", 0.3551, 0, 0.8649], ["Ag", "4i", 0.3371, 0, 0.0984], ["Al", "4i", 0.1053, 0, 0.9703], ["Al", "4i", 0.305, 0, 0.2838], ["Al", "4i", 0.4831, 0, 0.59]], "relaxed_in": "r²SCAN", "starting_structure": "a calculated one from the Alexandria database"}, "ground_state": {"method": "r²SCAN", "program": "our DFT code", "energy_above_hull_meV_per_atom": 55, "magnetic_order": "none"}, "notes_on_the_results": {"notes": ["Within 1.5 eV of the Fermi level the density of states, per eV and atom and averaged over about 0.1 eV, is highest (1.22) at the upper end of that range. Within 1.5 eV of the Fermi level it is lowest (0.47) at +0.40 eV."]}, "run_times": {"this_property": ["Our DFT code, r²SCAN single point with density of states (14 atoms, 192 k-points, 1,125-point k-mesh for the density of states): 38 s on 16 vCPUs (AMD EPYC)."]}}